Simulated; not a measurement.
{"formula": "CaWO4", "space_group": "I4_1/a", "property": "the elastic constants, and the bulk, shear and Young's moduli", "method": {"name": "small strains, starting from the crystal as relaxed in rev-vdW-DF2", "program": "VASP 6.6.1", "run_in": "rev-vdW-DF2", "as_run": ["VASP strained the relaxed crystal, in rev-vdW-DF2."], "in_general": "The cell is strained slightly along each independent direction, its atoms are relaxed, and the elastic constants are read from the stresses, in the ground state's own method and magnetic order. The moduli are Hill's means for a dense polycrystal at 0 K. They say how a perfect crystal gives at first, and nothing of when it yields or breaks. Our DFT code, VASP or ABINIT gives the forces and stresses, and our own scripts fit the constants to them. Outside our DFT code they also relax the atoms, and they correct VASP's stress for its cutoff."}, "notes": ["VASP strained the relaxed crystal, in rev-vdW-DF2."], "values": {"bulk_modulus_in_GPa": 81, "shear_modulus_in_GPa": 36, "Young's_modulus_in_GPa": 94}, "structure": {"origin_choice": 2, "cell": {"a": 5.247, "c": 11.361}, "sites": [["Ca", "4a", 0, 0.25, 0.125], ["W", "4b", 0, 0.25, 0.625], ["O", "16f", 0.1544, 0.0072, 0.7114]], "relaxed_in": "rev-vdW-DF2", "starting_structure": "a measured one from the Crystallography Open Database"}, "notes_on_the_results": {"notes": ["Elastic constants in GPa (atoms relaxed under strains of about 1%, x along a and y in the plane of a and b): C₁₁ = 146, C₁₂ = 64.5, C₁₃ = 46.3, C₃₃ = 128, C₄₄ = 32.1, C₆₆ = 38.8, C₁₆ = −18.9.", "A polycrystal, by Hill's mean: bulk modulus 81.1 GPa, shear modulus 35.9 GPa, Young's modulus 93.8 GPa, Poisson's ratio 0.31."]}, "run_times": {"this_calculation": ["The learned potential PET-OMat, finite-difference Hessian to precondition DFT's relaxation, 5 runs (12 atoms): 13 to 15 s each on 4 vCPUs (AMD EPYC), summing to 69 s.", "VASP, rev-vdW-DF2 relaxation in a fixed cell for the elastic constants, 5 runs (12 atoms, 128 k-points): from 2.7 min (2 steps) to 9.2 min (4 steps) on 16 vCPUs, summing to 35 min.", "Together these used 9.5 vCPU-hours."]}}